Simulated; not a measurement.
{"title": "On β-ZrF₄(100) with one added ZrF₄ unit, one Zr atom takes 1 CH₃COO in exchange for the surface's halide", "sort": "ligand exchange", "process": "A model of a step in thermal atomic layer etching. Materials and reagents are varied systematically, so this pair needn't be a known or workable etch.", "surface": "β-ZrF₄(100) with one added ZrF₄ unit. The reacting atom is the added Zr. As prepared it has 6 F as neighbours, of which 2 F are terminal. But the starting surface here is a rebuilt form that a search found, 0.06 eV below the prepared one in r²SCAN+rVV10, in which the Zr atom has 6 F as neighbours.", "notation": "Each energy is that of its equation's right side less the left, so it's negative where energy is released. What isn't in square brackets is a gas.", "series": [{"series": "On fluorides and fluorinated surfaces, a metal atom takes 1 CH₃COO in exchange for the surface's halide", "what_changes": "the surface", "here": "β-ZrF₄(100) with one added ZrF₄ unit"}, {"series": "On β-ZrF₄(100) with one added ZrF₄ unit, one Zr atom takes 1 of an anionic ligand in exchange for the surface's halide", "what_changes": "the ligand", "here": "CH₃COO"}, {"series": "On β-ZrF₄(100) with one added ZrF₄ unit, one Zr atom takes one CH₃COO after another", "what_changes": "their number", "here": 1}], "method": {"slab": "The slab was cut from the crystal, at r²SCAN+rVV10's lattice, as a stoichiometric and nonpolar one whose ending the learned potential PET-MAD chose. Both its sides were relaxed in r²SCAN+rVV10 before its lowest atoms were held. One formula unit was then put on top, in the lowest place that the potential found, as a model of a rough surface. A search with that potential then led to a lower form of its top, which DFT confirmed and relaxed. For this record DFT relaxed all but the 54 held atoms of the slab's 165 (Zr₃₃F₁₃₂), in a periodic cell of 12.59 by 12.59 Å at 75° (1.54 nm²) that is 35 Å high.", "dft": "Plane-wave PAW DFT in our DFT code, with a cutoff of 570 eV (around which the plane waves fade out), the Γ point alone, Gaussian smearing of 0.02 eV and a dipole correction. Each gas is one molecule in a box, at the same cutoff. Structures were converged on r²SCAN+rVV10's own forces, to 0.03 eV/Å unless a doubt says otherwise, by our optimiser, in which a learned potential only chooses the next point. Each energy is then a single point with a search for lower electronic states, magnetic ones included. The values in HSE06-D3(BJ), rev-vdW-DF2, RPBE and ωB97M-V are such single points on r²SCAN+rVV10's structures, and not those methods' own minima or saddles. RPBE has no dispersion term, so can put a state that dispersion binds, as it does a large adsorbed molecule, far too high.", "search": "Each changed surface was searched with the potential PET-MAD-S 1.6, learned from r²SCAN without spin, with D3(BJ) added, in 192 to 480 relaxations from random starts, short hot dynamics, ligands placed anew and hops of anions. Only forms in which every ligand is whole and bonded to the reacting atom, and no other metal atom has moved by over 1.6 Å, were counted. Those counts include a deeper search, from new starts and with more moves of anions, for the surface without its Zr atom and 4 F. The vacancy was also searched without the limit on moves, which gained 0.1 eV at most. More starts were then made from these states' forms and their relatives' (with other ligands, or more or fewer, on this slab or a like one), and most were first relaxed and ranked with a second learned potential. Such a start led DFT to the given form of [the starting surface] and [the surface with 1 CH₃COO on its Zr atom and 1 F fewer]. This record's counts and times leave out that ranking, and the starts that weren't kept. Molecules' shapes and spins were searched with the learned potential OrbMol-v2. DFT relaxed the lowest one or few of each, and its own lowest is given. A lower form may exist.", "crystal": "The bulk crystal is ZrF₄ in the space group C2/c, relaxed in r²SCAN+rVV10, with a 3×3×4 mesh of k-points."}, "known_errors": ["This sort missed our check against the temperatures at which chlorosilanes and TiCl₄ begin to etch fluoride powders, which tests only an order. Over 17 cases, the energy of an atom's whole removal from one flat face in r²SCAN+rVV10 put 28 of 38 like pairs (74%) in the measured order, where the mark was 75% and chance gives 50%. Those cases rest on seven slabs, and no other ligand or sort of surface was tested.", "A search with twice the effort and another seed led DFT to a form of one of the changed surfaces over 0.1 eV lower in 11 of 46 repeated cases (by up to 1.33 eV). Those repeats were made without any deeper search. On halides, slabs with 1.5 to 2.1 times the atoms changed 12 cases' energies by 0.076 eV on average (2.1% of their mean size), and by at most 0.22. VASP, on the same structures and where it found the same total moments, changed 26 cases' energies by 0.035 eV on average (1.3% of their mean size), and by at most 0.18. A finer k-mesh changed 24 cases' energies by 0.007 eV on average (0.2% of their mean size), and by at most 0.08.", "With two or more ligands on the atom, one search alone can miss a far lower form. ", "Molecules and crystals passed our check of the changes between like cases, against measured or tabulated enthalpies, which include the vibrations that these energies lack. r²SCAN+rVV10's mean errors, with their shares of the enthalpies' mean size, were 0.17 eV (5%) for 19 sublimations of halides, 0.10 eV (9%) for 13 gaseous dimers and adducts, 0.31 eV (33%) for 9 gas reactions that each exchange two to four F for Cl (half of it from InF₃ alone) and 0.33 eV (35%) for 4 reactions that form gaseous acetylacetonates. In the first two groups its values mostly lie above the enthalpies. On r²SCAN+rVV10's structures the four shares were 4, 8, 50 and 52% in HSE06-D3(BJ); 11, 10, 39 and 46% in rev-vdW-DF2; 43, 42, 41 and 53% in RPBE; 4, 5, 35 and 24% in ωB97M-V.", "Energies are electronic ones, extrapolated to no smearing, with no zero-point, thermal or entropy terms and no spin–orbit coupling. They hold for this slab and coverage, and the slab's size wasn't varied for this case.", "These are differences between minima. No barrier was calculated, nor any decomposition of the ligands, and each gas is the one written molecule, though some would condense or form larger ones."], "values": [{"quantity": "energy to take up the last ligand from its acid", "definition": "[the starting surface] + CH₃COOH → [the surface with 1 CH₃COO on its Zr atom and 1 F fewer] + HF", "eV": {"r²SCAN+rVV10": -0.75, "HSE06-D3(BJ)": -0.89, "rev-vdW-DF2": -0.73, "RPBE": -0.5, "ωB97M-V": -0.79}, "agreement": "The 4 methods with dispersion agree on the sign, and span 0.16 eV, or 21% of r²SCAN+rVV10's value. RPBE, without dispersion, has the same sign as r²SCAN+rVV10."}, {"quantity": "energy for the atom to leave with its ligands", "definition": "[the surface with 1 CH₃COO on its Zr atom and 1 F fewer] → [the surface without its Zr atom and 4 F] + ZrF₃(CH₃COO)", "eV": {"r²SCAN+rVV10": 2.94, "HSE06-D3(BJ)": 2.54, "rev-vdW-DF2": 2.11, "RPBE": -0.04, "ωB97M-V": 3.0}, "agreement": "The 4 methods with dispersion agree on the sign, and span 0.89 eV, or 30% of r²SCAN+rVV10's value. RPBE, without dispersion, has the opposite sign to r²SCAN+rVV10."}, {"quantity": "energy for the atom to leave as its plain halide", "definition": "[the starting surface] → [the surface without its Zr atom and 4 F] + ZrF₄", "eV": {"r²SCAN+rVV10": 2.1, "HSE06-D3(BJ)": 1.54, "rev-vdW-DF2": 1.21, "RPBE": -0.87, "ωB97M-V": 2.12}, "agreement": "The 4 methods with dispersion agree on the sign, and span 0.91 eV, or 43% of r²SCAN+rVV10's value. RPBE, without dispersion, has the opposite sign to r²SCAN+rVV10."}, {"quantity": "energy of the whole removal from this site", "definition": "[the starting surface] + CH₃COOH → [the surface without its Zr atom and 4 F] + ZrF₃(CH₃COO) + HF", "eV": {"r²SCAN+rVV10": 2.19, "HSE06-D3(BJ)": 1.65, "rev-vdW-DF2": 1.38, "RPBE": -0.54, "ωB97M-V": 2.21}, "agreement": "The 4 methods with dispersion agree on the sign, and span 0.83 eV, or 38% of r²SCAN+rVV10's value. RPBE, without dispersion, has the opposite sign to r²SCAN+rVV10."}, {"quantity": "energy of the whole removal from the bulk crystal", "definition": "[one Zr atom's share of the bulk crystal] + CH₃COOH → ZrF₃(CH₃COO) + HF", "eV": {"r²SCAN+rVV10": 2.69, "HSE06-D3(BJ)": 2.4, "rev-vdW-DF2": 2.06, "RPBE": 0.71, "ωB97M-V": 2.71}, "agreement": "The 4 methods with dispersion agree on the sign, and span 0.65 eV, or 24% of r²SCAN+rVV10's value. RPBE, without dispersion, has the same sign as r²SCAN+rVV10."}], "notes": ["HSE06-D3(BJ), rev-vdW-DF2 and above all RPBE put the prepared surface below the rebuilt one, which shifts their values wherever only one side is rebuilt.", "With 1 CH₃COO, 1 of the surface's own F has gone to a new site, and that state's energy includes this, on which the methods can differ much."], "states": {"about": "All of these are r²SCAN+rVV10's, unless a key names another method. An atom's number is its place in the cell, and a bonded neighbour is any atom within about 1.3 times the sum of the covalent radii. A slab's gap and edges are those of the whole thin slab at its k-points, surface states and underside included, so they aren't the material's own. Where a molecule has no bound empty level, its LUMO is a state of its box. The dipole is the whole cell's, and is positive where its positive end is on top. Numbers differ from state to state. Positions are those of the reacting atom, its ligands and their bonded neighbours, or of the atoms around a vacancy, with the vacuum along +z.", "each": [{"state": "the starting surface", "formula": "Zr₃₃F₁₃₂", "other_starts_relaxed_by_dft_lie_higher_by_eV": [0.06], "bonded_neighbours_Å": {"Zr161": "F164 1.88, F146 2.00, F165 2.04, F162 2.07, F141 2.07, F163 2.08"}, "bonds_that_tie_it_to_the_surface_Å": {"Zr161": [2.0, 2.04, 2.07, 2.07, 2.08]}, "bader_charges_e": {"Zr161": 2.88}, "gap_eV": {"r²SCAN+rVV10": 5.35, "HSE06-D3(BJ)": 6.89}, "band_edges_from_the_vacuum_eV": {"r²SCAN+rVV10": {"highest_filled": -10.2, "lowest_empty": -4.84}, "HSE06-D3(BJ)": {"highest_filled": -11.37, "lowest_empty": -4.48}}, "dipole_e_Å": 0.36, "positions_Å": "F141 9.02 8.54 17.37; F146 10.94 7.50 18.76; Zr161 9.47 8.69 19.39; F162 7.69 9.72 19.18; F163 10.50 10.39 18.79; F164 9.75 8.88 21.24; F165 8.31 7.00 19.41"}, {"state": "the surface with 1 CH₃COO on its Zr atom and 1 F fewer", "formula": "Zr₃₃C₂H₃O₂F₁₃₁", "other_starts_relaxed_by_dft_lie_higher_by_eV": [0.2, 0.21, 0.28, 0.29], "bonded_neighbours_Å": {"Zr161": "F162 1.89, F163 1.98, F164 2.05, F146 2.08, F141 2.11, O168 2.10"}, "bonds_that_tie_it_to_the_surface_Å": {"Zr161": [1.98, 2.05, 2.08, 2.11]}, "ligands'_bonds_to_metal_atoms_Å": ["CH₃COO: O165–Zr26 2.10, O168–Zr161 2.10"], "rise_from_its_starting_place_Å": 0.3, "bader_charges_e": {"Zr161": 2.86, "O165": -1.26, "O168": -1.27, "sum over the ligands": -0.61}, "gap_eV": {"r²SCAN+rVV10": 4.51, "HSE06-D3(BJ)": 5.86}, "band_edges_from_the_vacuum_eV": {"r²SCAN+rVV10": {"highest_filled": -8.93, "lowest_empty": -4.42}, "HSE06-D3(BJ)": {"highest_filled": -9.92, "lowest_empty": -4.06}}, "dipole_e_Å": 0.72, "positions_Å": "Zr26 12.35 7.24 17.07; F141 7.85 9.54 18.87; F146 10.50 7.56 18.16; Zr161 9.54 8.59 19.69; F162 8.93 8.85 21.45; F163 10.28 10.24 18.87; F164 8.30 6.98 19.38; O165 12.96 7.50 19.06; C166 12.63 7.93 20.21; C167 13.71 8.12 21.21; O168 11.43 8.22 20.53; H169 14.49 7.38 21.07; H170 14.14 9.11 21.03; H171 13.30 8.11 22.22"}, {"state": "CH₃COOH", "formula": "C₂H₄O₂", "bonded_neighbours_Å": {"H1": "O2 0.97"}, "bader_charges_e": {"H1": 0.59, "O5": -1.23}}, {"state": "HF", "formula": "HF", "bonded_neighbours_Å": {"H1": "F2 0.92"}, "bader_charges_e": {"H1": 0.72, "F2": -0.72}}, {"state": "the surface without its Zr atom and 4 F", "formula": "Zr₃₂F₁₂₈", "other_starts_relaxed_by_dft_lie_higher_by_eV": [0.28], "bonded_neighbours_Å": {"F141": "Zr21 1.88", "F160": "Zr23 1.87", "Zr21": "F141 1.88, F142 1.91, F114 2.12, F111 2.14, F127 2.17, F110 2.21, F128 2.25", "Zr30": "F147 1.87, F128 2.02, F117 2.04, F134 2.04, F139 2.05, F109 2.12", "Zr26": "F148 1.87, F118 2.07, F122 2.08, F120 2.08, F125 2.10, F126 2.15, F121 2.20", "Zr22": "8 F at 2.07 to 2.14"}, "gap_eV": {"r²SCAN+rVV10": 5.56, "HSE06-D3(BJ)": 7.06}, "dipole_e_Å": 0.02, "positions_Å": "Zr21 5.99 9.62 17.95; Zr22 8.85 8.41 15.14; Zr26 12.36 7.21 17.04; Zr30 7.30 5.73 17.91; F141 6.92 10.15 19.50; F160 11.33 11.30 18.92"}, {"state": "ZrF₃(CH₃COO)", "formula": "ZrC₂H₃O₂F₃", "bonded_neighbours_Å": {"Zr1": "F2 1.90, F4 1.90, F3 1.90, O5 2.17, O8 2.23, C6 2.57"}, "bader_charges_e": {"Zr1": 2.74, "F2": -0.69, "F3": -0.69, "F4": -0.69, "O5": -1.24, "O8": -1.25}, "homo_lumo_gap_eV": {"r²SCAN+rVV10": 6.02, "HSE06-D3(BJ)": 7.37}, "positions_Å": "Zr1 10.75 8.29 8.02; F2 11.04 9.32 9.58; F3 11.67 6.67 8.39; F4 11.65 8.96 6.49; O5 8.95 7.09 7.80; C6 8.23 8.11 7.54; C7 6.78 7.95 7.27; O8 8.80 9.24 7.52; H9 6.65 7.28 6.42; H10 6.31 7.47 8.13; H11 6.31 8.91 7.07"}, {"state": "ZrF₄", "formula": "ZrF₄", "bonded_neighbours_Å": {"Zr1": "F5 1.90, F3 1.90, F2 1.90, F4 1.90"}, "bader_charges_e": {"Zr1": 2.75, "F5": -0.69}}]}, "run_times": ["r²SCAN+rVV10 relaxation in our DFT code, with the learned potential PET-MAD choosing the steps, 11 runs (160 to 171 atoms): 61 to 543 s each on 16 vCPUs (AMD EPYC, AMD EPYC 9755, Intel Xeon).", "r²SCAN+rVV10 single point in our DFT code, with a search for lower electronic states, 11 runs (160 to 171 atoms): 142 to 700 s each on 16 vCPUs (AMD EPYC, AMD EPYC 9755, Intel Xeon).", "search for low forms with the learned potential PET-MAD and D3(BJ), 5 runs (160 to 171 atoms): 2,609 to 4,687 s each on 16 vCPUs (AMD EPYC, Intel Xeon).", "search for low forms with the learned potential PET-MAD and D3(BJ) (165 atoms): 3,458 s on 32 vCPUs (AMD EPYC).", "rev-vdW-DF2 single point in our DFT code, with a search for lower electronic states, 4 runs (160 to 171 atoms): 96 to 199 s each on 16 vCPUs (AMD EPYC, AMD EPYC 9755).", "RPBE single point in our DFT code, with a search for lower electronic states, 4 runs (160 to 171 atoms): 77 to 206 s each on 16 vCPUs (AMD EPYC, AMD EPYC 9755).", "HSE06-D3(BJ) single point in our DFT code, with a search for lower electronic states, 2 runs (165 to 171 atoms): 23 to 25 s each on one H100.", "ωB97M-V single point in our DFT code, with a search for lower electronic states, 2 runs (165 to 171 atoms): 79 to 88 s each on one H100.", "search for a molecule's low forms with the learned potential OrbMol-v2, 4 runs (2 to 11 atoms): 13 to 41 s each on 8 vCPUs (AMD EPYC, Intel Xeon).", "r²SCAN+rVV10 relaxation of a molecule in our DFT code, with the learned potential OrbMol-v2 choosing the steps, 4 runs (2 to 11 atoms): 12 to 52 s each on 16 vCPUs (AMD EPYC).", "r²SCAN+rVV10 single point of a molecule in our DFT code, with a search for lower electronic states, 4 runs (2 to 11 atoms): 32 to 85 s each on 8 vCPUs (AMD EPYC, AMD EPYC 9755).", "rev-vdW-DF2 single point of a molecule in our DFT code, with a search for lower electronic states, 4 runs (2 to 11 atoms): 18 to 51 s each on 8 vCPUs (AMD EPYC, AMD EPYC 9755).", "RPBE single point of a molecule in our DFT code, with a search for lower electronic states, 4 runs (2 to 11 atoms): 9 to 30 s each on 8 vCPUs (AMD EPYC).", "HSE06-D3(BJ) single point of a molecule in our DFT code, with a search for lower electronic states, 2 runs (2 to 8 atoms): 19 to 28 s each on 8 vCPUs (AMD EPYC).", "ωB97M-V single point of a molecule in our DFT code, with a search for lower electronic states, 2 runs (2 to 8 atoms): 66 to 117 s each on 8 vCPUs (AMD EPYC).", "HSE06-D3(BJ) single point in our DFT code, with a search for lower electronic states, 2 runs (160 atoms): 21 to 22 s each on one H200.", "ωB97M-V single point in our DFT code, with a search for lower electronic states, 2 runs (160 atoms): 59 to 61 s each on one H200.", "HSE06-D3(BJ) single point of a molecule in our DFT code, with a search for lower electronic states (11 atoms): 10 s on one H100.", "ωB97M-V single point of a molecule in our DFT code, with a search for lower electronic states (11 atoms): 17 s on one H100.", "HSE06-D3(BJ) single point of a molecule in our DFT code, with a search for lower electronic states (5 atoms): 12 s on one H200.", "ωB97M-V single point of a molecule in our DFT code, with a search for lower electronic states (5 atoms): 14 s on one H200.", "r²SCAN+rVV10 single point of the bulk crystal in our DFT code, with a search for lower electronic states (30 atoms): 18 s on 16 vCPUs (AMD EPYC).", "rev-vdW-DF2 single point of the bulk crystal in our DFT code, with a search for lower electronic states (30 atoms): 11 s on 16 vCPUs (AMD EPYC).", "RPBE single point of the bulk crystal in our DFT code, with a search for lower electronic states (30 atoms): 10 s on 16 vCPUs (AMD EPYC).", "HSE06-D3(BJ) single point of the bulk crystal in our DFT code, with a search for lower electronic states (30 atoms): 23 s on one H200.", "ωB97M-V single point of the bulk crystal in our DFT code, with a search for lower electronic states (30 atoms): 36 s on one H200."]}